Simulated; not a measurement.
{"formula": "Nd3Co3Ga", "space_group": "Cmcm", "property": "electric field gradients and quadrupole couplings", "method": {"name": "r²SCAN", "program": "our DFT code", "known_error": "In our tests on 74 crystals, none a known magnet or with a U, 83 quadrupole couplings lay typically 10% from the measured ones, but small ones can be far off, and in four salts with nearly degenerate d orbitals Fe's Mössbauer splittings were mostly 1.6 to 3 times too large."}, "notes": ["The gradients are for atoms at rest. Vzz is the tensor's principal value of largest size. A coupling is the size of eQVzz/h, for the isotope's tabulated quadrupole moment Q (Stone, IAEA, INDC(NDS)-0833, 2021). A site's number counts its element's sites in the structure's order.", "The gradients are those of the magnetic state, whose order, uneven filling of the orbitals or slight distortion can give a site a gradient or an asymmetry that the structure's symmetry forbids. Where it makes a site's atoms differ, the largest is given. An NQR line leaves out the hyperfine field of that order, which would split it.", "In our tests on five metals of lanthanides with 4f in the core, each relaxed in both codes, our DFT code's and VASP's gradients at atoms other than the lanthanide and Pt differed by up to a quarter, and small ones and their asymmetries by more.", "Any hyperfine field from the 4f moments of Nd is left out.", "The remaining notes are on the crystal's structure and ground state.", "Nd is calculated as trivalent, with its 4f electrons held in the core, so their moment and levels are left out. Its PAW file is pslibrary's, regenerated with an added f projector that was set by agreement with VASP.", "r²SCAN puts the magnetic metals Cr, Fe and Co too low in energy beside many of their compounds, so one that has been made can seem unstable, most of all where that element is among its competing phases.", "r²SCAN can give a metal moments that are too large, or that the real one lacks, and can choose the wrong order."], "caution": "Some of these results are doubtful; see the notes after them.", "values": {"sites": {"Nd1": {"Vzz_1e21_V_per_m2": null}, "Nd2": {"Vzz_1e21_V_per_m2": null}, "Co1": {"Vzz_1e21_V_per_m2": -0.46, "asymmetry": 0.78, "isotope": "59Co", "quadrupole_coupling_size_MHz": 4.63, "highest_NQR_line_MHz": 0.929}, "Co2": {"Vzz_1e21_V_per_m2": 2.86, "asymmetry": 0.66, "isotope": "59Co", "quadrupole_coupling_size_MHz": 29.0, "highest_NQR_line_MHz": 5.93}, "Ga": {"Vzz_1e21_V_per_m2": -5.59, "asymmetry": 0.96, "Vzz_axis": "along a", "isotope": "69Ga", "quadrupole_coupling_size_MHz": 23.1, "highest_NQR_line_MHz": 13.2}}}, "structure": {"cell": {"a": 4.307, "b": 10.706, "c": 12.68}, "sites": [["Nd", "4c", 0, -0.0216, 0.25], ["Nd", "8f", 0, 0.267, 0.1067], ["Co", "4c", 0, 0.6556, 0.25], ["Co", "8f", 0, 0.4369, 0.5852], ["Ga", "4a", 0, 0, 0]], "relaxed_in": "r²SCAN", "starting_structure": "a calculated one from the Materials Project"}, "ground_state": {"method": "r²SCAN", "program": "our DFT code", "energy_above_hull_meV_per_atom": 62, "magnetic_order_without_4f_moments": "antiferromagnetic"}, "notes_on_the_results": {"notes": ["In 10²¹ V/m², Vzz comes out as +7.82 (asymmetry 0.51) at Nd1 and +14.5 (asymmetry 0.66) at Nd2. That isn't given as a value, since the 4f electrons are frozen as a round shell, which leaves out their own gradient.", "By Löwdin's projections, Ga's p orbital along the axis of Vzz holds 0.96 electrons, and the two across it 0.86 each on average. These counts move charge from anions to cations, so they compare only between sites with like neighbours, and to about 0.03 electron. In our tests an imbalance of under 0.2 electron followed the gradient poorly.", "At Co1 and Co2, a coarser mesh of k-points may change the gradient by up to a quarter, or by 0.04 × 10²¹ V/m² where it is small.", "Where the asymmetry is near 1, Vzz's sign and axis say little.", "The remaining notes are on the crystal's structure and ground state.", "The crystal's relaxation moved far from the starting structure."]}, "run_times": {"this_property": ["Our DFT code, r²SCAN single point with electric field gradients, 2 runs (28 atoms, spin-polarised): 73 s (96 k-points) and 99 s (192 k-points) on 16 vCPUs (AMD EPYC).", "Our DFT code, r²SCAN single point (28 atoms, 162 k-points, spin-polarised): 2.1 min on 16 vCPUs (AMD EPYC).", "Together these used 79 vCPU-minutes."]}}